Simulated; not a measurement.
{"formula": "Pd2VSe4", "space_group": "C2/m", "property": "magnetic ordering temperature, exchange couplings and magnons", "method": {"name": "r²SCAN linear response, with a classical Monte Carlo", "program": "The DFT code and UppASD 6.0.2"}, "notes": ["The spins are turned slightly, with all the electrons free to relax, and the energy is mapped on E = −Σ J e·e over pairs of unit vectors, so a positive J favours parallel spins.", "The Curie–Weiss temperature is much rougher than an ordering temperature, and can have the wrong sign where couplings compete.", "A coupling's neighbours are the number of such pairs that an atom of its first site has, on average.", "The remaining notes are on the crystal's structure and ground state.", "A non-collinear magnetic order, of which none was calculated, may be lower.", "Without a U, r²SCAN can turn an insulating sulfide or selenide with moments into a metal, as r²SCAN did GaV₄S₈ in our tests, though most such metals had no gap in HSE06 either.", "r²SCAN can give a metal moments that are too large, or that the real one lacks, and can choose the wrong order."], "caution": "Some of these results are doubtful; see the notes after them.", "values": {"neel_temperature_K": 106, "mean_field_temperature_K": 144, "curie_weiss_temperature_K": -113, "model_keeps_the_order": true, "magnon_bandwidth_meV": 58, "mean_spins_with_what_they_induce_μB": {"V": 1.7}, "chief_couplings": [{"pair": "V–V", "distance_Å": 3.75, "neighbours": 2, "spins": "parallel", "J_meV": 3.68}, {"pair": "V–V", "distance_Å": 6.52, "neighbours": 2, "spins": "opposed", "J_meV": -1.07}, {"pair": "V–V", "distance_Å": 6.62, "neighbours": 4, "spins": "parallel", "J_meV": -0.36}, {"pair": "V–V", "distance_Å": 6.8, "neighbours": 4, "spins": "opposed", "J_meV": -6.29}, {"pair": "V–V", "distance_Å": 7.5, "neighbours": 2, "spins": "parallel", "J_meV": -2.15}, {"pair": "V–V", "distance_Å": 8.49, "neighbours": 4, "spins": "parallel", "J_meV": -0.85}, {"pair": "V–V", "distance_Å": 11.43, "neighbours": 4, "spins": "opposed", "J_meV": -1.06}]}, "structure": {"cell": {"a": 12.704, "b": 3.752, "c": 6.518, "beta": 118.96}, "sites": [["Pd", "4i", 0.2617, 0, 0.2898], ["V", "2a", 0, 0, 0], ["Se", "4i", 0.114, 0, 0.4442], ["Se", "4i", 0.374, 0, 0.0373]], "relaxed_in": "r²SCAN", "starting_structure": "a calculated one from the Alexandria database"}, "ground_state": {"method": "r²SCAN", "program": "dft", "energy_above_hull_meV_per_atom": 94, "magnetic_order": "antiferromagnetic"}, "notes_on_the_results": {"notes": ["In this calculation it is a metal. The moment on Pd (0.11 μB) counts as induced, and not as a spin. Induced moments are by Hirshfeld's partitioning.", "All of one atom's couplings add up to: V +37.3 meV. In such a sum each counts as positive where it favours this order. The model fades them out between 12 and 24 Å, and each sum is of the faded ones, though the chief couplings are given whole. Couplings that aren't listed change these sums markedly. In the model, parallel spins lie 33 meV per spin above this order, with the structure held.", "In the model this order is stable against every small turn, so no spiral, canting or other order lies lower.", "In one direction its order has next to no stiffness, since its layers or chains are hardly coupled or since couplings cancel, and a lone layer or chain of such spins never quite orders. So the Monte Carlo's figure is only an estimate: the temperature at which the order spreads across the finite sample that was simulated, or across one of its layers. Whether and where the real crystal orders would depend on its anisotropy and on quantum fluctuations, which are left out.", "The magnons are from linear spin-wave theory without anisotropy, and long waves travel at 48 km/s in the fastest direction. The long waves' speed in the slowest direction couldn't be settled. But the long waves depend too much on distant couplings for that to be given as a value. The higher magnons would be broadened by the electrons' spin flips.", "The response is on a k-mesh of 432 points, with a smearing of 0.1 eV.", "A metal's distant couplings converge slowly. In our test on 142 metals of up to 16 atoms, by the force theorem, a k-mesh 1.5 times as fine, with the couplings faded out by 36 Å, changed the mean-field temperature by a median 1%. It changed those stiffnesses and magnon speeds that we would give as values by a median 3%, and one in ten by over 14%, and it reversed the order's stability against small turns in 9 of the metals."]}, "run_times": {"this_property": ["r²SCAN single point (14 atoms, 64 k-points, spin-polarised, light settings): 15 s on 4 vCPUs (AMD EPYC).", "r²SCAN single point with exchange couplings (14 atoms, 432 k-points, spin-polarised): 6.3 min on 16 vCPUs (Intel Xeon).", "UppASD, classical Heisenberg Monte Carlo temperature scan with the model's ground state and spin waves (2 spins and 438 couplings per cell, supercells of some thousands of spins): 3.0 min on 2 vCPUs (AMD EPYC).", "Together these used 1.8 vCPU-hours."]}}